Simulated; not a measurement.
{"title": "Selective deposition: H₂ [hydrogen] on what Ru(dmpd)₂ [bis(2,4-dimethylpentadienyl)ruthenium] leaves on amorphous TiO₂ with 4.1 OH per nm²", "notation": "A star marks what is bound to the surface. dmpd is 2,4-dimethylpentadienyl. Where an atom is called the face's, it may be the fragment's.", "series": [{"series": "Selective deposition: H₂ [hydrogen] on what Ru(dmpd)₂ [bis(2,4-dimethylpentadienyl)ruthenium] leaves on each surface", "what_changes": "the surface"}, {"series": "Selective deposition: H₂ [hydrogen] on what each precursor leaves on amorphous TiO₂ with 4.1 OH per nm²", "what_changes": "the precursor"}, {"series": "Selective deposition: each co-reactant on what Ru(dmpd)₂ [bis(2,4-dimethylpentadienyl)ruthenium] leaves on amorphous TiO₂ with 4.1 OH per nm²", "what_changes": "the co-reactant"}], "method": {"slab": "The slab is a free film of fixed area, which a learned potential quenched from the melt and r²SCAN+rVV10 relaxed. Its lower part is held, and its back is bare. r²SCAN+rVV10 chose the places of three split water molecules on top, and found none of the potential's annealed forms lower. It carries the product of the fastest first reaction that was found, O–H* + Ru(dmpd)₂ → O–Ru(dmpd)* + Hdmpd. For this record DFT relaxed all but the 47 held atoms of the slab's 135 (RuTi₃₆C₇H₁₆O₇₅), in a periodic cell of 13.00 by 13.00 Å at 120° (1.46 nm²) that is 30 Å high.", "dft": "Plane-wave PAW DFT, with a cutoff of 540 eV (around which the plane waves fade out), the Γ point alone, Gaussian smearing of 0.01 eV and a dipole correction. Each gas is one molecule in a box, at the same cutoff. Structures were converged on r²SCAN+rVV10's own forces, to 0.03 eV/Å unless a doubt says otherwise, by our optimiser, in which a learned potential only chooses the next point. Each energy is then a single point with a search for lower electronic states, magnetic ones included. The values in HSE06-D3(BJ), optB88-vdW and rev-vdW-DF2 are such single points on r²SCAN+rVV10's structures, and not those methods' own minima or saddles. ωB97M-V was run only where r²SCAN+rVV10 gives the slab a gap of over 1.2 eV in all the states concerned.", "search_for_poses": "The bound state is the lowest unreacted one that the searches for reactions met, so only places near the reacting sites were tried.", "search_for_reactions": "The sorts of reaction were chosen by rule, from the molecule's groups and the face's sites. Each was searched with the potential PET-MAD (PET-MAD-S 1.6, learned from r²SCAN without spin), with D3(BJ) added, from many docked starts at a few sites of each kind, by climbing from half-made bonds and by driving them. A second search with a learned potential proposed further paths. DFT followed the likeliest paths of the likeliest sorts, going by their tops and by how firmly their products are held. A product is its own path's, and a lower one may lie at another site. A saddle has a negative curvature in DFT, and was followed down on both sides. No barrier was searched for between the gas, the bound state and a path's own start. A lower path, or another reaction altogether, may exist.", "warnings": "The optimiser's points go through the program's interface for dynamics, which can warn of a trajectory's energy whenever the search jumps to an unrelated structure. A real change of electronic state at a given structure shows against its single point, and is then listed as a doubt.", "states": "All of these are r²SCAN+rVV10's, unless a key names another method. An atom's number is its place in the cell, and a bonded neighbour is any atom within about 1.3 times the sum of the covalent radii, which at a saddle can be a mere contact. Energies count from the surface before the step, with any arriving gas far away. An imaginary wavenumber is from DFT's curvature along a direction that the optimiser's model gave, so its size is a lower limit. A slab's gap and edges are those of the whole thin slab at its k-points, surface states and underside included, so they aren't the material's own. Where a molecule has no bound empty level, its LUMO is a state of its box. The dipole is the whole cell's, and is positive where its positive end is on top. Lists of vibrations hold the other atoms still, and so can give a smaller imaginary one. Positions are those of the molecule and the atoms that hold it, with the vacuum along +z."}, "known_errors": ["This method's transition states missed our check against measurements: r²SCAN+rVV10 put 18 of 19, mostly of small molecules on silicon and metals, lower against the gas than experiments do, and was off by 0.38 eV on average (76% of their mean size, or 3.7 decades in a rate at 250 °C), and rev-vdW-DF2 by 0.30 eV (59%). A second check judged r²SCAN+rVV10's mean errors by pass marks that we fixed beforehand. Its measurements are mostly of small molecules, and its desorptions mostly of weakly bound ones, near 200 K. The 55 free-energy barriers to desorption from metals were 22% off, mostly too high, which passes, but is no better than guessing one value for all (rev-vdW-DF2 was 30% off, mostly too low, and misses). Without Au and Ag r²SCAN+rVV10's error is 32%, which would miss. The 31 on bare oxides and graphite were 18% off, which passes (rev-vdW-DF2 was 29% off, and misses). The 20 prefactors of desorption were 1.5 decades off, mostly too high, which only just passes, but is no better than guessing one value for all. The 16 free-energy barriers to a first reaction on metals were 26% off, mostly too low, which misses (rev-vdW-DF2 was 26% off, mostly too low, and misses). The 14 free-energy barriers to a layer's decomposition on metals were 51% off, mostly too high, which misses, and is no better than guessing one value for all (rev-vdW-DF2 was 50% off, and misses). The worst was four times too high, in a perfect layer that left its fragments no free site, and 3 more layers gave no value. The 10 chances that a precursor reacts at a collision were 4.2 decades off, too high in 8, which misses, and is no better than guessing one value for all (rev-vdW-DF2 was 4.0 decades off, too high in 8, and misses). About half of those references are our estimates from the dose that saturates a face, whereas the calculation is for its best site. The 12 chances that H₂ or CH₄ reacts at a collision with a metal were 1.6 decades off, too high in 12, which passes (rev-vdW-DF2 was 1.0 decades off, too high in 10, and passes). The 43 full layers' densities were 27% off, which misses. On metals the outcome was right for 42 of 43 molecules that react on heating, and 18 of 27 that leave whole, which misses. Another 5 of its slowest cases hadn't ended. No rate was checked for a precursor of Mo, Ru or Hf, on a native oxide, or for any precursor on a layer.", "In r²SCAN+rVV10, 39 bound states moved by 0.02 eV on average (1% of the binding), and by 0.2 eV at most. The tops of 34 fastest reactions moved by 0.11 eV (11% of the barrier): four were lower by 0.1 to 0.5 eV, and three were higher, the worst by 0.8 and 1.2 eV. Once a slower reaction's top fell by 0.5 eV, which made it the fastest. Both searches share their potentials and their rules for sites, so they can miss the same path.", "Outside the rates, energies are electronic ones, extrapolated to no smearing, with no zero-point, thermal or entropy terms and no spin–orbit coupling. They hold for this slab and coverage, and the slab's size wasn't varied for this case.", "The face is one ideal slab, without steps, defects or impurities other than any that its description names, and it carries one such molecule in each cell.", "These are calculated steps on ideal slabs, and no forecast of whether or where a film grows, even where the methods agree. A rule that we built on such steps called 22 of 50 published cases of selective deposition rightly (44%), where always saying “no selectivity” gets 25."], "doubts": ["The fragment is taken as given. By r²SCAN+rVV10 at 250 °C and 10 Pa it forms at 10^2.9 s⁻¹ for each site. That first reaction has doubts of its own."], "binding": {"value": {"quantity": "adsorption energy, which is negative where it binds. With its sign turned it's the barrier to desorption, if none lies in the way of adsorption", "eV": {"r²SCAN+rVV10": -0.48, "HSE06-D3(BJ)": -0.54, "optB88-vdW": -0.38, "rev-vdW-DF2": -0.37}, "agreement": "The slab's 4 methods with dispersion agree on the sign, and span 0.17 eV, or 35% of r²SCAN+rVV10's value."}, "held_by": "2 bonds between its H and the face's Ru", "shortest_distances_Å": {"its H to the face's Ru": 1.77}, "its_most_stretched_bond": "H–H, by 12%", "states": {"the surface alone": {"bonded_neighbours_Å": {"Ru117": "O115 2.02, O71 2.10, C119 2.11, C118 2.12, C121 2.12, C122 2.14, C124 2.14"}, "bader_charges_e": {"Ru117": 0.9}, "gap_eV": {"r²SCAN+rVV10": 0.87, "HSE06-D3(BJ)": 1.95}, "band_edges_from_the_vacuum_eV": {"r²SCAN+rVV10": {"highest_filled": -4.99, "lowest_empty": -4.13}, "HSE06-D3(BJ)": {"highest_filled": -5.71, "lowest_empty": -3.76}}, "dipole_e_Å": 0.68}, "the free molecule": {"bonded_neighbours_Å": {"H136": "H137 0.74", "H137": "H136 0.74"}, "bader_charges_e": {"H136": 0.0, "H137": 0.0}, "homo_lumo_gap_eV": {"r²SCAN+rVV10": 10.91, "HSE06-D3(BJ)": 11.49}}, "the bound molecule": {"bonded_neighbours_Å": {"Ru117": "H137 1.77, H136 1.81, O115 2.12, O71 2.17, C118 2.12, C122 2.14, C119 2.15, C124 2.16, C121 2.17", "H136": "H137 0.83, Ru117 1.81", "H137": "H136 0.83, Ru117 1.77"}, "bader_charges_e": {"Ru117": 0.9, "H136": 0.0, "H137": 0.03, "sum over the atoms from the gas": 0.03}, "gap_eV": {"r²SCAN+rVV10": 1.35, "HSE06-D3(BJ)": 2.55}, "dipole_e_Å": 0.82}}, "vibrations": {"method": "r²SCAN+rVV10, harmonic, with imaginary wavenumbers written as negative", "moving_atoms": "H2", "zero_point_energy_less_the_reactants_eV": 0.16, "wavenumbers_per_cm": [3203, 1604, 940, 494, 453, 335]}, "positions_Å": "Ru117 -1.41 7.41 17.70; H136 -3.06 8.09 17.40; H137 -3.14 7.56 18.02"}, "reactions": [{"sort": "scission of its H–H bond across the fragment's bond to the face", "equation": "Ru(dmpd)* + H₂ → RuH(dmpd)* + H*, with that H on an atom that held the fragment", "reacting_bonds": {"where_the_path's_search_began": "with its hydrogen going to an O atom bonded to one Ru and one Ti", "bonds_to_form": ["H137–O115", "Ru117–H136"], "bonds_to_break": ["H136–H137"], "bonds_free_to_break_or_stay": ["Ru117–O115"]}, "outcome": "One saddle was found on the path.", "values": [{"quantity": "barrier, from the bound molecule to the highest saddle", "eV": {"r²SCAN+rVV10": 0.57, "HSE06-D3(BJ)": 0.61, "optB88-vdW": 0.6, "rev-vdW-DF2": 0.55}, "agreement": "The slab's 4 methods with dispersion span 0.06 eV, or 11% of r²SCAN+rVV10's value."}, {"quantity": "energy of the highest saddle, from the reactants apart", "eV": {"r²SCAN+rVV10": 0.1, "HSE06-D3(BJ)": 0.07, "optB88-vdW": 0.21, "rev-vdW-DF2": 0.18}, "agreement": "The slab's 4 methods with dispersion agree on the sign, and span 0.14 eV, about a value near zero."}, {"quantity": "reaction energy with all the products on the surface, from the reactants apart", "eV": {"r²SCAN+rVV10": -0.66, "HSE06-D3(BJ)": -0.67, "optB88-vdW": -0.53, "rev-vdW-DF2": -0.52}, "agreement": "The slab's 4 methods with dispersion agree on the sign, and span 0.15 eV, or 23% of r²SCAN+rVV10's value."}], "states": [{"state": "the path's start", "is": "a minimum", "energy_eV": -0.48, "lengths_Å": {"H137–O115": 2.44, "Ru117–H136": 1.77, "H136–H137": 0.83, "Ru117–O115": 2.12}, "bonded_neighbours_Å": {"O115": "Ti100 1.71, Ru117 2.12", "Ru117": "H136 1.77, H137 1.81, O115 2.12, O71 2.18, C118 2.12, C122 2.14, C119 2.15, C124 2.16, C121 2.17", "H136": "H137 0.83, Ru117 1.77", "H137": "H136 0.83, Ru117 1.81"}, "bader_charges_e": {"O115": -0.99, "Ru117": 0.9, "H136": 0.03, "H137": 0.0, "sum over the atoms from the gas": 0.03}, "gap_eV": {"r²SCAN+rVV10": 1.34, "HSE06-D3(BJ)": 2.55}, "dipole_e_Å": 0.81, "other_bonds_since_the_reactants": "Ru117–H137 formed"}, {"state": "the saddle", "is": "a saddle", "energy_eV": 0.1, "lengths_Å": {"H137–O115": 1.29, "Ru117–H136": 1.75, "H136–H137": 1.04, "Ru117–O115": 2.18}, "angles_deg": {"H136–H137–O115": 156, "Ru117–O115–H137": 56, "H137–H136–Ru117": 77, "O115–Ru117–H136": 70}, "imaginary_wavenumber_per_cm": 1179, "bonded_neighbours_Å": {"O115": "Ti100 1.79, Ru117 2.18", "Ru117": "H136 1.75, H137 1.82, C118 2.11, C124 2.12, C119 2.14, C122 2.16, C121 2.21, O71 2.15, O115 2.18", "H136": "Ru117 1.75", "H137": "Ru117 1.82"}, "bader_charges_e": {"O115": -1.03, "Ru117": 0.83, "H136": -0.26, "H137": 0.37, "sum over the atoms from the gas": 0.11}, "gap_eV": {"r²SCAN+rVV10": 1.11, "HSE06-D3(BJ)": 2.25}, "dipole_e_Å": 0.62}, {"state": "the path's end", "is": "a minimum", "energy_eV": -0.66, "lengths_Å": {"H137–O115": 0.96, "Ru117–H136": 1.63, "H136–H137": 2.54, "Ru117–O115": 2.15}, "bonded_neighbours_Å": {"O115": "H137 0.96, Ti100 1.95, Ru117 2.15", "Ru117": "H136 1.63, C118 2.11, C124 2.12, C122 2.17, C119 2.18, C121 2.27, O71 2.13, O115 2.15", "H136": "Ru117 1.63", "H137": "O115 0.96"}, "bader_charges_e": {"O115": -1.15, "Ru117": 0.81, "H136": -0.25, "H137": 0.59, "sum over the atoms from the gas": 0.34}, "gap_eV": {"r²SCAN+rVV10": 0.81, "HSE06-D3(BJ)": 1.85}, "dipole_e_Å": 0.48}], "vibrations_at_its_top": {"method": "r²SCAN+rVV10, harmonic, with imaginary wavenumbers written as negative", "moving_atoms": "H2O", "zero_point_energy_less_the_reactants_eV": 0.1, "wavenumbers_per_cm": [1854, 1681, 1033, 954, 646, 595, 392, 222, -1170]}, "positions_Å": {"the saddle": "Ti100 -0.39 8.36 15.31; O115 -1.16 9.33 16.61; Ru117 -1.25 7.40 17.64; H136 -2.83 8.14 17.62; H137 -2.24 8.83 17.12", "the path's end": "Ti100 -0.33 8.30 15.25; O115 -1.14 9.61 16.45; Ru117 -1.34 7.71 17.46; H136 -2.94 8.00 17.49; H137 -1.99 9.94 16.16"}}, {"sort": "transfer of its hydrogen to the fragment's dmpd", "equation": "Ru(dmpd)* + H₂ → RuH* + Hdmpd", "reacting_bonds": {"where_the_path's_search_began": "at the grafted Ru, with the molecule's hydrogen going straight to the dmpd", "bonds_to_form": ["H137–C124", "Ru117–H136"], "bonds_to_break": ["H136–H137"], "bonds_free_to_break_or_stay": ["Ru117–C118", "Ru117–C119", "Ru117–C121", "Ru117–C122", "Ru117–C124"]}, "outcome": "Two saddles were found on the path. The product has a lower form, which DFT relaxed from another start, and the way to it wasn't calculated.", "doubts": ["Some of these results are doubtful; see the notes after them."], "values": [{"quantity": "barrier, from the bound molecule to the highest saddle", "eV": {"r²SCAN+rVV10": 0.33, "HSE06-D3(BJ)": 0.38, "optB88-vdW": 0.33, "rev-vdW-DF2": 0.3}, "agreement": "The slab's 4 methods with dispersion span 0.08 eV, or 24% of r²SCAN+rVV10's value."}, {"quantity": "energy of the highest saddle, from the reactants apart", "eV": {"r²SCAN+rVV10": -0.14, "HSE06-D3(BJ)": -0.16, "optB88-vdW": -0.05, "rev-vdW-DF2": -0.07}, "agreement": "The slab's 4 methods with dispersion agree on the sign, and span 0.11 eV, or 79% of r²SCAN+rVV10's value."}, {"quantity": "reaction energy with all the products on the surface, from the reactants apart", "eV": {"r²SCAN+rVV10": -0.42, "HSE06-D3(BJ)": -0.43, "optB88-vdW": -0.31, "rev-vdW-DF2": -0.31}, "agreement": "The slab's 4 methods with dispersion agree on the sign, and span 0.12 eV, or 29% of r²SCAN+rVV10's value."}, {"quantity": "reaction energy with the by-product in the gas, from the reactants apart", "eV": {"r²SCAN+rVV10": 3.14, "HSE06-D3(BJ)": 3.04, "optB88-vdW": 3.01, "rev-vdW-DF2": 2.97}, "agreement": "The slab's 4 methods with dispersion agree on the sign, and span 0.17 eV, or 5% of r²SCAN+rVV10's value."}, {"quantity": "the same, with the product in its settled form", "eV": {"r²SCAN+rVV10": 0.66, "HSE06-D3(BJ)": 0.76, "optB88-vdW": 0.75, "rev-vdW-DF2": 0.66}, "agreement": "The slab's 4 methods with dispersion agree on the sign, and span 0.10 eV, or 15% of r²SCAN+rVV10's value."}, {"quantity": "desorption energy of the by-product, which includes the surface's relaxation afterwards, with no barrier searched for", "eV": {"r²SCAN+rVV10": 3.56, "HSE06-D3(BJ)": 3.47, "optB88-vdW": 3.32, "rev-vdW-DF2": 3.28}, "agreement": "The slab's 4 methods with dispersion agree on the sign, and span 0.28 eV, or 8% of r²SCAN+rVV10's value."}], "states": [{"state": "saddle 2", "is": "a saddle", "energy_eV": -0.14, "lengths_Å": {"H137–C124": 1.68, "Ru117–H136": 1.61, "H136–H137": 1.76, "Ru117–C118": 2.15, "Ru117–C119": 2.16, "Ru117–C121": 2.28, "Ru117–C122": 2.23, "Ru117–C124": 2.18}, "angles_deg": {"H136–H137–C124": 141, "Ru117–C124–H137": 46, "H137–H136–Ru117": 56, "C118–Ru117–H136": 92, "C119–Ru117–H136": 123, "C121–Ru117–H136": 161, "C122–Ru117–H136": 154, "C124–Ru117–H136": 117}, "imaginary_wavenumber_per_cm": 525, "bonded_neighbours_Å": {"Ru117": "H137 1.59, H136 1.61, O115 2.10, O71 2.13, C118 2.15, C119 2.16, C124 2.18, C122 2.23, C121 2.28", "C118": "H126 1.08, H125 1.08, C119 1.42, Ru117 2.15", "C119": "C118 1.42, C121 1.44, C120 1.50, Ru117 2.16", "C121": "H130 1.09, C122 1.41, C119 1.44, Ru117 2.28", "C122": "C121 1.41, C124 1.44, C123 1.50, Ru117 2.23", "C124": "H134 1.08, H135 1.09, C122 1.44, Ru117 2.18", "H136": "Ru117 1.61", "H137": "Ru117 1.59"}, "bader_charges_e": {"Ru117": 0.91, "C118": -0.09, "C119": -0.07, "C121": -0.1, "C122": -0.05, "C124": -0.09, "H136": -0.16, "H137": 0.01}, "gap_eV": {"r²SCAN+rVV10": 1.35, "HSE06-D3(BJ)": 2.55}, "dipole_e_Å": 0.79}, {"state": "the path's end", "is": "a minimum", "energy_eV": -0.42, "lengths_Å": {"H137–C124": 1.19, "Ru117–H136": 1.61, "H136–H137": 2.07, "Ru117–C118": 2.11, "Ru117–C119": 2.19, "Ru117–C121": 2.28, "Ru117–C122": 2.15, "Ru117–C124": 2.3}, "bonded_neighbours_Å": {"Ru117": "H136 1.61, H137 1.80, O115 2.02, O71 2.15, C118 2.11, C122 2.15, C119 2.19, C121 2.28, C124 2.30", "C118": "H126 1.08, H125 1.09, C119 1.43, Ru117 2.11", "C119": "C121 1.43, C118 1.43, C120 1.50, Ru117 2.19", "C121": "H130 1.09, C122 1.41, C119 1.43, Ru117 2.28", "C122": "C121 1.41, C124 1.49, C123 1.50, Ru117 2.15", "C124": "H134 1.09, H135 1.09, H137 1.19, C122 1.49, Ru117 2.30", "H136": "Ru117 1.61", "H137": "C124 1.19, Ru117 1.80"}, "bader_charges_e": {"Ru117": 0.91, "C118": -0.12, "C119": -0.06, "C121": -0.08, "C122": -0.08, "C124": -0.05, "H136": -0.19, "H137": 0.01}, "gap_eV": {"r²SCAN+rVV10": 1.24, "HSE06-D3(BJ)": 2.32}, "dipole_e_Å": 0.88, "other_bonds_since_the_reactants": "Ru117–H137 formed"}, {"state": "the surface after the step", "is": "a minimum", "lengths_Å": {"Ru117–H136": 1.56}, "bonded_neighbours_Å": {"Ru117": "H136 1.56, O115 1.86, O71 1.96", "H136": "Ru117 1.56"}, "bader_charges_e": {"Ru117": 0.73, "H136": -0.14}, "gap_eV": {"r²SCAN+rVV10": 1.06, "HSE06-D3(BJ)": 2.2}, "band_edges_from_the_vacuum_eV": {"r²SCAN+rVV10": {"highest_filled": -5.45, "lowest_empty": -4.4}, "HSE06-D3(BJ)": {"highest_filled": -6.16, "lowest_empty": -3.95}}, "dipole_e_Å": 0.48}, {"state": "the settled product", "bonded_neighbours_Å": {"Ru117": "H136 1.56, O115 2.05, O6 2.06, O71 2.06, O2 2.13, O50 2.34", "H136": "Ru117 1.56"}, "bader_charges_e": {"Ru117": 0.95, "H136": -0.12}, "gap_eV": {"r²SCAN+rVV10": 1.32, "HSE06-D3(BJ)": 2.42}, "dipole_e_Å": 0.26}], "notes_on_the_results": {"doubts": ["Its rate has the by-product leave before the product takes its settled form. If the two go together, the reaction may last more readily than its rate says, by up to 10.4 decades in r²SCAN+rVV10 at 250 °C."]}}], "rates": {"about": "Rates are by transition-state theory, from each named method's energies on r²SCAN+rVV10's structures, with a value for each temperature. The spread is the range of the methods' logarithms. rev-vdW-DF2 and optB88-vdW are close kin, so their agreement shows little. Gases are ideal, with their translation, rigid rotation, symmetry number and spin. Calculated vibrations are r²SCAN+rVV10's harmonic ones, of the whole molecule and of the surface's light atoms that it engages. A small imaginary one counts as real, and any under 50 cm⁻¹ is raised to that. Estimated vibrations come from a rule of ours, which turns a gas's rigid motions into soft vibrations and is fitted to calculated ones, so their prefactors are only typical ones. On 919 calculated states, most of them outside that fit, it misses the free energy's thermal part by 12% on average (about 13-fold in a rate at 280 °C), and by far more with bulky ligands, so it's shifted to match a like calculated state where there is one. Where H₂ meets a precursor's fragment, the estimate for a top or an added product is instead the median of the like calculated ones, which misses those by 7% on average. Every site is taken to cover 0.2 nm², to match the calculated one, to ignore its neighbours and to trap each molecule that strikes it while it's empty. Desorption follows from that by detailed balance. “At once” marks a constant over kT/h, about 10¹³ s⁻¹, where this theory fails and no spread is given. A reaction's rate is how fast an unreacted site is converted for good, if that were its only reaction. A product can fall back until its by-product leaves, or until a further step uses it up, which is assumed to take a second. Only the time that a site spends unreacted is counted, so a rate can exceed that step's. The rate includes the wait for a molecule, so it can't exceed the collisions, and methods that all reach that limit may still differ on the barrier. Tunnelling, other conformers and a weakly bound molecule's free gliding are left out, so the spread isn't the whole error. These are single steps on an ideal face, and not rates of growth.", "celsius": [150, 250, 350, 450], "gas_pressure_Pa": 10, "log10_collisions_with_a_site_per_second": [5.3, 5.2, 5.2, 5.1], "the_whole_molecule": {"vibrations": "calculated", "entropy_of_adsorption_J_per_mol_K_at_250_C_and_1_bar": -121, "desorption": {"log10_prefactor_per_second_at_250_C": 15.3, "arrhenius_activation_energy_eV_at_250_C": {"r²SCAN+rVV10": 0.37, "rev-vdW-DF2": 0.26, "optB88-vdW": 0.27, "HSE06-D3(BJ)": 0.43}, "log10_rate_constant_per_second": {"r²SCAN+rVV10": [10.9, 11.8, 12.3, 12.7], "rev-vdW-DF2": [12.2, 12.8, "at once", "at once"], "optB88-vdW": [12.1, 12.7, 13.1, "at once"], "HSE06-D3(BJ)": [10.2, 11.1, 11.8, 12.3], "spread": [2.0, 1.7, null, null]}}, "log10_share_of_sites_taken_if_it_did_not_react": {"r²SCAN+rVV10": [-5.7, -6.6, -7.2, -7.6], "rev-vdW-DF2": [-7.0, -7.6, -8.1, -8.4], "optB88-vdW": [-6.8, -7.5, -7.9, -8.3], "HSE06-D3(BJ)": [-4.9, -5.9, -6.6, -7.1], "spread": [2.1, 1.7, 1.5, 1.3]}}, "reactions": [{"equation": "Ru(dmpd)* + H₂ → RuH(dmpd)* + H*, with that H on an atom that held the fragment", "note": "By r²SCAN+rVV10 at 150 °C its product mostly falls back, so its rate rests on the assumed further step, and would be higher if that is quicker.", "vibrations": "calculated", "over_its_transition_state_from_the_bound_molecule": {"log10_prefactor_per_second_at_250_C": 12.7, "arrhenius_activation_energy_eV_at_250_C": {"r²SCAN+rVV10": 0.51, "rev-vdW-DF2": 0.49, "optB88-vdW": 0.54, "HSE06-D3(BJ)": 0.55}, "log10_rate_constant_per_second": {"r²SCAN+rVV10": [6.6, 7.8, 8.6, 9.1], "rev-vdW-DF2": [6.9, 8.0, 8.7, 9.3], "optB88-vdW": [6.3, 7.5, 8.4, 9.0], "HSE06-D3(BJ)": [6.2, 7.4, 8.3, 8.9], "spread": [0.7, 0.6, 0.4, 0.4]}}, "log10_reverse_rate_constant_per_second": {"r²SCAN+rVV10": [5.3, 6.8, 7.8, 8.5], "rev-vdW-DF2": [6.0, 7.3, 8.2, 8.9], "optB88-vdW": [5.6, 7.0, 7.9, 8.6], "HSE06-D3(BJ)": [5.6, 7.0, 8.0, 8.7], "spread": [0.7, 0.5, 0.4, 0.4]}, "log10_rate_of_first_reaching_its_product_per_site_per_second": {"r²SCAN+rVV10": [0.9, 1.2, 1.4, 1.5], "rev-vdW-DF2": [-0.1, 0.4, 0.7, 0.9], "optB88-vdW": [-0.5, 0.1, 0.4, 0.7], "HSE06-D3(BJ)": [1.3, 1.5, 1.6, 1.7], "spread": [1.8, 1.4, 1.2, 1.0]}, "log10_rate_per_site_per_second_if_it_were_the_only_reaction": {"r²SCAN+rVV10": [-4.4, -5.6, -6.4, -7.0], "rev-vdW-DF2": [-6.1, -7.0, -7.5, -7.9], "optB88-vdW": [-6.0, -6.9, -7.5, -7.9], "HSE06-D3(BJ)": [-4.3, -5.5, -6.3, -6.9], "spread": [1.8, 1.5, 1.2, 1.0]}}, {"equation": "Ru(dmpd)* + H₂ → RuH* + Hdmpd", "note": "By r²SCAN+rVV10 at 150 °C its product mostly falls back, so its rate rests on the assumed further step, and would be higher if that is quicker.", "vibrations": "calculated and estimated", "over_its_transition_state_from_the_bound_molecule": {"log10_prefactor_per_second_at_250_C": 12.9, "log10_rate_constant_per_second": {"r²SCAN+rVV10": [9.4, 10.1, 10.5, 10.9], "rev-vdW-DF2": [9.8, 10.4, 10.8, 11.1], "optB88-vdW": [9.5, 10.1, 10.6, 10.9], "HSE06-D3(BJ)": [8.8, 9.6, 10.1, 10.5], "spread": [1.0, 0.8, 0.7, 0.6]}}, "log10_rate_per_site_per_second_if_it_were_the_only_reaction": {"r²SCAN+rVV10": [-7.6, -8.4, -8.9, -9.3], "rev-vdW-DF2": [-8.9, -9.4, -9.8, -10.1], "optB88-vdW": [-8.8, -9.4, -9.8, -10.0], "HSE06-D3(BJ)": [-7.5, -8.3, -8.8, -9.3], "spread": [1.4, 1.1, 1.0, 0.8]}}]}, "notes_on_the_results": {"doubts": ["This is one patch of 1.5 nm² of one glass, whose sites differ from each other and from other patches'. It has a hollow about 5 Å deep. In r²SCAN+rVV10 its three water molecules gain 1.35, 1.05 and 0.44 eV in turn, so the last is too weakly bound to stay even in moist air, and the second would probably desorb in a hot, dry reactor."]}, "run_times": ["r²SCAN+rVV10 relaxation, with the learned potential PET-MAD choosing the steps, 13 runs (118 to 137 atoms): 74 to 1,117 s each on 16 vCPUs (AMD EPYC, Intel Xeon).", "r²SCAN+rVV10 single point, with a search for lower electronic states, 20 runs (118 to 137 atoms): 184 to 594 s each on 16 vCPUs (AMD EPYC, Intel Xeon).", "r²SCAN+rVV10 relaxation of a molecule in the DFT code, with the learned potential PET-MAD choosing the steps, 2 runs (2 to 19 atoms): 13 to 42 s each on 8 vCPUs (AMD EPYC, Intel Xeon).", "r²SCAN+rVV10 single point of a molecule in the DFT code, with a search for lower electronic states, 2 runs (2 to 19 atoms): 18 to 79 s each on 8 vCPUs (AMD EPYC, Intel Xeon).", "search for the step's paths with the learned potential PET-MAD and D3(BJ), 2 runs (137 atoms): 2,917 to 4,113 s each on 16 vCPUs (AMD EPYC, Intel Xeon).", "first guesses at the step's saddles with the learned potential PET-MAD and D3(BJ), 2 runs (137 atoms): 383 to 426 s each on 16 vCPUs (AMD EPYC, Intel Xeon).", "searches for saddles and their ends with a learned potential, and not DFT, 5 runs (137 atoms): 21 to 450 s each on one shared H100.", "turning groups about their bonds, with no energies, 2 runs: 2 s each on 4 vCPUs (AMD EPYC).", "checks of the proposed structures with the learned potential PET-MAD and D3(BJ), 2 runs (137 atoms): 304 to 359 s each on 8 vCPUs (Intel Xeon).", "r²SCAN+rVV10 search for saddles and their ends in the DFT code, with the learned potential PET-MAD choosing the steps, 2 runs (137 atoms): 1,031 to 2,134 s each on 32 vCPUs (AMD EPYC, Intel Xeon).", "anneals by molecular dynamics, and relaxations with a learned potential, and not DFT, 2 runs (118 to 137 atoms): 37 to 67 s each on one shared H100.", "rev-vdW-DF2 single point of a molecule in the DFT code, with a search for lower electronic states, 2 runs (2 to 19 atoms): 10 to 38 s each on 8 vCPUs (AMD EPYC, Intel Xeon).", "optB88-vdW single point of a molecule in the DFT code, with a search for lower electronic states, 2 runs (2 to 19 atoms): 10 to 40 s each on 8 vCPUs (AMD EPYC, Intel Xeon).", "HSE06-D3(BJ) single point of a molecule in the DFT code, with a search for lower electronic states, 2 runs (2 to 19 atoms): 9 to 52 s each on 8 vCPUs (AMD EPYC, Intel Xeon).", "rev-vdW-DF2 single point, with a search for lower electronic states, 2 runs (118 to 135 atoms): 60 to 114 s each on 16 vCPUs (AMD EPYC, Intel Xeon).", "optB88-vdW single point, with a search for lower electronic states, 2 runs (118 to 135 atoms): 108 to 160 s each on 16 vCPUs (AMD EPYC).", "HSE06-D3(BJ) single point, with a search for lower electronic states, 2 runs (118 to 135 atoms): 481 to 829 s each on 16 vCPUs (AMD EPYC, Intel Xeon).", "rev-vdW-DF2 single points on 3 structures in the DFT code, with a search for lower electronic states (137 atoms): 192 s on 16 vCPUs (AMD EPYC).", "optB88-vdW single points on 3 structures in the DFT code, with a search for lower electronic states (137 atoms): 189 s on 16 vCPUs (AMD EPYC).", "HSE06-D3(BJ) single points on 3 structures in the DFT code, with a search for lower electronic states (137 atoms): 2,807 s on 16 vCPUs (Intel Xeon).", "rev-vdW-DF2 single points on 5 structures in the DFT code, with a search for lower electronic states (137 atoms): 361 s on 16 vCPUs (AMD EPYC).", "optB88-vdW single points on 5 structures in the DFT code, with a search for lower electronic states (137 atoms): 394 s on 16 vCPUs (AMD EPYC).", "HSE06-D3(BJ) single points on 5 structures in the DFT code, with a search for lower electronic states (137 atoms): 2,806 s on 16 vCPUs (AMD EPYC).", "r²SCAN+rVV10 force constants by finite differences in the DFT code, 4 runs (135 to 137 atoms): 312 to 738 s each on 16 vCPUs (Intel Xeon).", "r²SCAN+rVV10 force constants by finite differences in the DFT code (2 atoms): 25 s on 8 vCPUs (AMD EPYC).", "a run of the DFT code that needed more memory (118 atoms): 1,058 s on 16 vCPUs (Intel Xeon).", "ωB97M-V single point, with a search for lower electronic states (118 atoms): 2,606 s on 32 vCPUs (Intel Xeon)."]}